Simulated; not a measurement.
{"formula": "BaSrAuI", "space_group": "R3m", "property": "effective masses", "method": {"name": "r²SCAN+rVV10 without spin–orbit coupling or phonons, as the bare bands' conductivity masses, averaged over each edge's carriers at 300 K", "program": "The DFT code and BoltzTraP2 26.3.1"}, "notes": ["A carrier's mass is the harmonic mean over directions.", "The distance to the next band is the least at one k-point, among the states within 0.1 eV of the edge.", "Spin–orbit coupling on its heavy atoms can change the masses markedly.", "Coordinates of k are in the reciprocal axes of the conventional cell.", "The remaining notes are on the crystal's structure and ground state.", "With spin–orbit coupling a gap in r²SCAN+rVV10 is usually too narrow, so it needn't be nearer the real one than the gap without."], "caution": "Some of these results are doubtful; see the notes after them.", "values": {"electron_mass_mₑ": 0.22, "electron_masses_by_direction_mₑ": {"in the ab plane": 0.17, "along c": 0.64}, "electron_density_of_states_mass_mₑ": 1.4, "effective_density_of_conduction_states_at_300_K_per_cm3": 4.3e+19, "conduction_bottom_at": "near k = (0.18, 0.18, 1.5)", "distance_to_the_next_conduction_band_eV": 0.74, "hole_mass_mₑ": 0.22, "hole_masses_by_direction_mₑ": {"in the ab plane": 0.15, "along c": 2.3}, "hole_density_of_states_mass_mₑ": 1.3, "effective_density_of_valence_states_at_300_K_per_cm3": 3.8e+19, "valence_top_at": "near k = (0.34, 0.32, 0.31)", "distance_to_the_next_valence_band_eV": "over 3"}, "structure": {"cell": {"a": 4.559, "c": 25.692}, "sites": [["Ba", "3a", 0, 0, 0], ["Sr", "3a", 0, 0, 0.1968], ["Au", "3a", 0, 0, 0.596], ["I", "3a", 0, 0, 0.4331]], "relaxed_in": "r²SCAN+rVV10", "starting_structure": "a calculated one from the Alexandria database"}, "ground_state": {"method": "r²SCAN+rVV10", "program": "dft", "energy_above_hull_meV_per_atom": 35, "magnetic_order": "none"}, "notes_on_the_results": {"notes": ["Holes, whose edge lies at a point near k = (0.34, 0.32, 0.31): 0.15 mₑ in the ab plane and 2.34 along c, with a harmonic mean of 0.22. Their density-of-states mass, with all bands and valleys, is 1.32 mₑ. At the edge's own wavevector, the next band lies 3.63 eV lower. Among the states within 0.1 eV of the edge, that vertical distance falls to about 3.52 eV.", "HSE06 puts the valence top near k = (0.18, 0.18, 1.5), so the holes' masses may differ from these.", "Spin–orbit coupling may invert these bands, which would make these masses false.", "The remaining notes are on the crystal's structure and ground state.", "In r²SCAN+rVV10, a gap as narrow as this crystal's is often half the real one, or less.", "Spin–orbit coupling takes the ground state's density of states at the Fermi level from 0.00 to 0.04 per eV per atom."], "on_the_method": {"known_error": "Spin–orbit coupling takes much of this crystal's gap, so these masses can be far off, which our tests don't cover."}}, "run_times": {"this_property": ["r²SCAN+rVV10 single point with band energies, 2 runs (4 atoms, 196 k-points): 11 s (bands at 1 k-point) and 19 s (bands at 48 k-points) on 4 vCPUs (Intel Xeon).", "r²SCAN+rVV10 single point with band energies, 5 runs (4 atoms, 196 k-points): from 5 s (bands at 251 k-points) to 19 s (bands at 320 k-points) on 16 vCPUs, summing to 50 s.", "BoltzTraP2, band interpolation and Boltzmann transport (4 atoms, 2 bands, 767 irreducible k-points): 29 s on 4 vCPUs (AMD EPYC).", "Together these used 17 vCPU-minutes."]}}